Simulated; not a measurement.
{"formula": "Ca3Ni7B2", "space_group": "R-3m", "property": "surface energy and work function", "of": {"face": "(1 0 -1 1)", "termination": "half a plane of Ca, with Ni at 0.32 Å, Ca at 0.63 Å and B at 1.43 Å beneath it as cut"}, "method": {"name": "r²SCAN on a slab", "program": "dft", "known_error": "In our r²SCAN tests, work functions were 0.2 eV too low on average and up to 0.7 (37 faces of 16 crystals), and five elements' mean surface energies within 21% of measurement; compounds' are untested."}, "notes": ["The slab has no spin, so any moment that Ni would take up at the face is left out.", "The surface stress is rough: in our test on one face of a metal, it went from 0.8 to 1.9 N/m with the mesh and the thickness.", "The cut leaves half of one plane on each side, and a face that ends in a whole plane can have very different values.", "The cut breaks 38.2 Ca–Ni (2.89 to 3.06 Å), 13.6 Ni–Ni (2.62 to 2.73 Å), 8.2 Ca–B (2.95 Å), 8.2 Ca–Ca (3.06 to 3.08 Å) and 5.5 Ni–B (1.99 Å) bonds per nm², for the two new faces together.", "The slab is bare and stoichiometric. A learned potential (PET-OMat) chose its cut and starting positions, from which r²SCAN relaxed it. A reconstruction may have been missed, and no other thickness was tried."], "values": {"surface_energy_J_per_m2": 1.54, "work_function_eV": 2.91, "tensile_surface_stress_averaged_over_directions_N_per_m": 2.1, "outer_atoms_move_out_from_slab_middle_A": {"Ca": -0.04}}, "structure": {"cell": {"a": 5.101, "c": 21.094}, "sites": [["Ca", "3a", 0, 0, 0], ["Ca", "6c", 0, 0, 0.1451], ["Ni", "3b", 0, 0, 0.5], ["Ni", "18h", 0.1624, 0.8376, 0.3979], ["B", "6c", 0, 0, 0.3304]], "relaxed_in": "r²SCAN", "starting_structure": "a measured one from the Crystallography Open Database", "slab": {"atoms": 72, "thickness_A": 13.0, "surface_cell": {"a": 7.62, "b": 10.2, "gamma": 70.5}}}, "ground_state": {"method": "r²SCAN", "program": "dft", "energy_above_hull_meV_per_atom": 0, "magnetic_order": "none"}, "notes_on_the_results": {"notes": ["Another cut of this face gives 1.55 J/m², as the mean of its two sides."]}, "run_times": {"this_property": ["The learned potential PET-OMat, first guess at the structure, which DFT may not use (12 atoms): 11 s on 4 vCPUs (Intel Xeon).", "The learned potential PET-OMat, screening and relaxations of candidate slabs, 3 runs (at most 112 atoms): from 48 s (1 face) to 5.6 min (13 faces) on 16 vCPUs, summing to 7.2 min.", "r²SCAN relaxation in a fixed cell, 7 runs (cell with vacuum): from 23 s (24 atoms, 64 k-points, 4 steps) to 4.1 min (72 atoms, 20 k-points, 6 steps) on 16 vCPUs (AMD EPYC), summing to 14 min.", "r²SCAN single point, 13 runs: from 22 s (24 atoms, 121 k-points, cell with vacuum) to 4.7 min (72 atoms, 48 k-points, cell with vacuum) on 16 vCPUs, summing to 25 min.", "Together these used 12 vCPU-hours.", "These runs were for 7 cuts of its faces together."]}}